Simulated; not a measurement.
{"formula": "NiPd2Sb4", "space_group": "C2/m", "property": "optical response and colour of a metal", "method": {"name": "r²SCAN", "program": "dft", "known_error": "In our tests on 21 metals, its reflectance near 633 nm missed the measured one by 4 percentage points in the median, but by 19 to 28 in copper, TiN and AuAl₂, and in an earlier test by 38 in VN."}, "notes": ["The spectrum is that of independent particles, without local fields or spin–orbit coupling. The free electrons' damping isn't calculated, but taken as 0.1 eV. The transitions between bands are smeared by 0.1 eV, and their lifetimes, which would smooth peaks and dips, are left out.", "A reflectance is a flat surface's at normal incidence, and the colour is that of its mirror reflection in daylight. They and ε are means over polarisations. The film is free-standing and has that mean ε, and the sunlight is AM1.5G. The sphere is far smaller than the wavelength, and a value for a range is a mean over photon energy.", "The lowest plasmon is taken as the first energy at which ε₁ rises through zero with an ε₂ under 2, or under 5 if that zero is sharp. The strongest peak of energy loss can lie far higher. Over 8 eV ε₁ often grazes zero, so the plasmon can be many eV wide, and another zero could have counted. Its energy hasn't been tested against measurement."], "values": {"unscreened_plasma_energy_of_free_electrons_eV": 5.61, "least_unscreened_plasma_energy_over_polarisations_eV": 4.56, "polarisation_of_plasmon_and_onset": "in the direction in which the crystal conducts best", "lowest_plasmon_eV": 16.3, "interband_onset_eV": null, "reflectance_percent": {"450 nm": 63, "550 nm": 66, "633 nm": 65, "650 nm": 65}, "permittivity_at_633_nm": {"ε1": -9.4, "ε2": 26}, "interband_ε2": {"0.5 eV": 99, "0.75 eV": 59, "1 eV": 39, "1.25 eV": 31, "1.5 eV": 29, "2 eV": 25, "3 eV": 13, "5 eV": 5.3}, "plasmonic_quality_−ε1/ε2_at_633_nm": 0.36, "colour_CIELAB": {"L*": 85, "a*": 0, "b*": 2, "C*": 2}, "sunlight_absorbed_by_an_opaque_piece_percent": 31, "daylight_through_a_10_nm_film_percent": 19, "width_of_hyperbolic_range_eV": 0.0, "absorption_of_a_small_sphere_in_water_um2_per_um3": {"400 to 700 nm": 13, "700 to 1350 nm": 4.0}, "mean_interband_ε2_from_800_to_2500_nm": 47}, "structure": {"cell": {"a": 12.537, "b": 3.992, "c": 6.849, "beta": 121.43}, "sites": [["Ni", "2a", 0, 0, 0], ["Pd", "4i", 0.2612, 0, 0.2774], ["Sb", "4i", 0.1056, 0, 0.4434], ["Sb", "4i", 0.379, 0, 0.0371]], "relaxed_in": "r²SCAN", "starting_structure": "a calculated one from the Alexandria database"}, "ground_state": {"method": "r²SCAN", "program": "dft", "energy_above_hull_meV_per_atom": 35, "magnetic_order": "none"}, "notes_on_the_results": {"notes": ["The free electrons' plasma energy is 5.61 eV (6.3 along b, 5.8 at 4° from c and 4.6 nearly perpendicular to the bc plane). The plasmon is given for light polarised in the direction in which the crystal conducts best. With the transitions between bands, the lowest plasmon lies at 16.30 eV, where that polarisation's ε₁ rises through zero and ε₂, with the free electrons' part, is 0.75.", "For light polarised in the direction in which the crystal conducts best, the ε₂ of the transitions between bands is already over 1 at 0.3 eV, the lowest energy that is looked at, so no onset is given. A clear window, in which it stays under 1 just above the plasmon, is looked for only where the plasmon lies under 5 eV.", "At 633 nm, depending on the polarisation, the reflectance runs from 62 to 70%, a contrast of 8 points.", "The absorption of a small sphere of it in water has no strong, clear peak between 0.5 and 5 eV, but rises to 101 μm² per μm³ by 5 eV. The sphere's plasmon needs ε₁ near −3.5 and a small ε₂."]}, "run_times": {"this_property": ["r²SCAN single point with independent-particle optics (7 atoms, 432 k-points, 116 bands, k·p interpolation between the k-points): 2.4 min on 4 vCPUs (AMD EPYC)."]}}